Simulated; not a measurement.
{"formula": "CrPSe3S", "space_group": "C2/m", "property": "dielectric response", "method": {"name": "r²SCAN+rVV10 finite displacements for the vibrations and the Born charges, by forces and Berry phases, and HSE06 perturbation theory for the electronic permittivity, at 0 K, in its magnetic order", "program": "dft", "known_error": "In our tests of this method on magnetic insulators in which HSE06 gave a value, most of them with a U, the electronic permittivity was typically 5% from the measured one (12 crystals, whose mean errors reached 10%), and the static one typically 7% (15, many measured at room temperature, whose mean errors reached 21%), but no tested crystal was made of layers or chains."}, "notes": ["Perturbation theory here doesn't take r²SCAN with spin, so the electronic permittivity is HSE06's, on the same structure.", "The indices and the reflectance, at normal incidence, hold well below the gap and above the vibrations, and the polarisability is by Clausius and Mossotti's relation. A single permittivity is a mean over directions, and the single index and the reflectance follow from the mean electronic permittivity. The principal indices are listed lowest first, and the birefringence is their spread.", "Tensors have x along a and y in the plane of a and b, and a Born tensor is that of the atom at its site's listed position, with a row for each direction of the field. An element's sites are numbered in the structure's order.", "The listed frequencies are harmonic, at Γ and transverse, with each degenerate set given once. Stability away from Γ wasn't calculated.", "The remaining notes are on the crystal's structure and ground state.", "Without a U, the gap in r²SCAN+rVV10 of a compound with moments on an open d shell can be several times too narrow.", "r²SCAN+rVV10 can choose the wrong magnetic order, or give one to a crystal that really has none."], "caution": "Some of these results are doubtful; see the notes after them.", "values": {"static_permittivity": 9.36, "electronic_permittivity": 7.56, "ionic_permittivity": 1.79, "refractive_index": 2.75, "principal_refractive_indices": [2.306, 2.871, 3.022], "birefringence": 0.716, "reflectance_below_the_gap": 0.218, "electronic_polarisability_Å3_per_formula_unit": 22.1, "static_permittivity_tensor": [[12.6, 0, -0.44], [0, 9.91, 0], [-0.44, 0, 5.57]], "electronic_permittivity_tensor": [[9.11, 0, -0.32], [0, 8.24, 0], [-0.32, 0, 5.34]], "born_charges_e": [{"site": "Cr", "mean": 1.74, "tensor": [[1.81, 0, 0.05], [0, 2.55, 0], [-0.41, 0, 0.84]]}, {"site": "P", "mean": 2.48, "tensor": [[4.3, 0, -0.73], [0, 2.53, 0], [-0.18, 0, 0.62]]}, {"site": "Se1", "mean": -0.13, "tensor": [[0.03, 0, 0.25], [0, -0.53, 0], [0.34, 0, 0.12]]}, {"site": "Se2", "mean": -1.12, "tensor": [[-1.36, -0.24, 0.46], [-0.37, -1.42, -0.25], [0.23, -0.16, -0.57]]}, {"site": "S", "mean": -1.86, "tensor": [[-3.41, 0, -0.49], [0, -1.72, 0], [-0.2, 0, -0.43]]}], "infrared_active_frequencies_cm-1": [89, 124, 133, 133, 157, 183, 192, 210, 242, 284, 287, 299, 427, 453, 460], "permittivity_that_each_adds": [0.05, 0.22, 0.06, 0.06, 0.0, 0.14, 0.02, 0.04, 0.07, 0.24, 0.03, 0.17, 0.04, 0.5, 0.17], "other_optical_frequencies_cm-1": [55, 81, 82, 106, 125, 139, 154, 162, 186, 205, 208, 244, 254, 287, 296, 421, 456, 464], "highest_polar_longitudinal_frequency_cm-1": 492}, "structure": {"cell": {"a": 11.249, "b": 7.478, "c": 6.41, "beta": 92.38}, "sites": [["Cr", "4g", 0, 0.2486, 0], ["P", "4i", 0.2905, 0, 0.1606], ["Se", "4i", 0.3721, 0, 0.8448], ["Se", "8j", 0.1341, 0.2581, 0.696], ["S", "4i", 0.1052, 0, 0.1846]], "relaxed_in": "r²SCAN+rVV10", "starting_structure": "a calculated one from the Open Quantum Materials Database"}, "ground_state": {"method": "r²SCAN+rVV10", "program": "dft", "energy_above_hull_meV_per_atom": 12, "magnetic_order": "antiferromagnetic"}, "notes_on_the_results": {"notes": ["Light that passes straight through the layers has indices of 2.871 and 3.015, which differ by 0.144.", "For a field straight across the layers the static permittivity is 5.57. Of the 1.79 that the ions add to the mean permittivity, 0.50 comes from the vibration at 453 cm⁻¹ (kinetic energy 69% P and 27% S), 0.24 from that at 284 cm⁻¹ (61% S and 35% Cr) and 0.22 from that at 124 cm⁻¹ (87% Se and 12% Cr). The polar vibrations' mean frequency, weighted by what each adds and taken over inverse squares, is 219 cm⁻¹. That leaves out those under 124 cm⁻¹, which together add only 0.05.", "The lowest optical vibration's kinetic energy is 94% Se, and the highest one's 62% P and 33% S.", "Where the gap without exact exchange is narrow or closed, as it is here, HSE06's electronic permittivity can be far off.", "The structure's symmetry forbids piezoelectricity.", "For comparison, the crystal was relaxed again and calculated wholly in PBEsol, with a U of 2.8 eV on Cr, without dispersion forces. Its volume there is the same. Its gap on the k-mesh is then 0.72 eV. That gives a mean electronic permittivity of 10.85 and a static one of 12.9, with the lowest vibration at 47 cm⁻¹. That relaxation, and any run in PBEsol with phonons or Berry phases, count in this record's times, but not in its values."]}, "run_times": {"this_property": ["r²SCAN+rVV10 finite-difference Γ-point phonons with their ground state (24 atoms, 75 k-points, spin-polarised): 27 min on 16 vCPUs (Intel Xeon).", "r²SCAN+rVV10 single point with Berry-phase polarisation, 22 runs (24 atoms, 108 k-points, spin-polarised): 22 s to 3.1 min each on 16 vCPUs, summing to 45 min.", "HSE06 single point (24 atoms, 18 k-points, spin-polarised): 1.9 min on 16 vCPUs (Intel Xeon).", "HSE06 DFPT permittivity and Born charges with their ground state (24 atoms, 18 k-points, further k-points of its own for the field's response, spin-polarised): 27 min on 32 vCPUs (Intel Xeon).", "PBEsol+U single point (24 atoms, 18 k-points, spin-polarised): 20 s on 4 vCPUs (AMD EPYC).", "PBEsol+U single point (24 atoms, 128 k-points, spin-polarised): 24 s on 16 vCPUs (AMD EPYC).", "PBEsol+U relaxation, 2 runs (24 atoms, spin-polarised): 21 s (75 k-points, 2 steps) and 37 s (42 k-points, 8 steps) on 16 vCPUs (AMD EPYC).", "PBEsol+U single point with band energies, 2 runs (24 atoms, 75 k-points, spin-polarised): 25 s (bands at 18 k-points) and 67 s (bands at 105 k-points) on 16 vCPUs (AMD EPYC).", "PBEsol+U DFPT Γ-point phonons, permittivity and Born charges with their ground state (24 atoms, 75 k-points, further k-points of its own for the field's response, spin-polarised): 11 min on 16 vCPUs (Intel Xeon).", "Together these used 38 vCPU-hours."]}}